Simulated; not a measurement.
{"formula": "BaPd2InGa", "space_group": "P4/nmm", "property": "orbital make-up of the electronic states", "method": {"name": "r²SCAN, with Löwdin's projections of the states", "program": "our DFT code", "known_error": "In our tests on 61 crystals, our DFT code and VASP agreed within 0.05 eV on a centre and 1 point on a share nine times in ten, but another choice of orbitals often changes a share by 10 to 60% of itself, and typically moves a centre by 0.1 eV, or by 0.3 for an early metal's d and 0.7 for a metal's p."}, "notes": ["Our DFT code projects the states on free atoms' orbitals, made orthogonal by Löwdin's method, and our own script averages over energy, so counts and shares are approximate.", "A shell's centre is the mean energy of the middle 80% of its filled states, over all its element's atoms, and its marks are the means around their 10% and 90% points. Its count includes its share of the bonds, so a formally empty shell has one too.", "Energies are from the Fermi level, and states are counted down to −12 eV, or −17 for Ba 5p, In 5s, In 5p, Ga 4s and Ga 4p. A shell may have gaps between its marks, so its centre is a mean and needn't be a level. Weight in a distant band can pull a mark far out, and the centre too.", "Densities of states are of both spins, and are converged to about 5%, except beside narrow peaks and in dips. Those at the Fermi level are averaged over about 0.1 eV, so beside a steep edge they take in its tail.", "The rest of the states lies in shells that aren't named, such as most elements' outer s, or in no orbital, as between the atoms. Most metals' empty p shells aren't projected on, so their neighbours' counts and shares take in part of that weight.", "The empty d shell of Ba is projected on for the shares, and not for the counts.", "The d shell of Ba is wide enough to take in part of the neighbours' states, so its weight at the Fermi level can be too high.", "These states are calculated without spin–orbit coupling, which would split Ba 5p and In 5p."], "values": {"filled_shells": {"Ba 5p": {"electrons_per_atom": 5.9, "centre_eV": -13.59, "lower_mark_eV": -13.7, "upper_mark_eV": -12.8}, "Pd 4d": {"electrons_per_atom": 9.4, "centre_eV": -3.07, "lower_mark_eV": -4.2, "upper_mark_eV": -2.1}, "In 5s": {"electrons_per_atom": 1.4, "centre_eV": -5.59, "lower_mark_eV": -6.9, "upper_mark_eV": -1.3}, "In 5p": {"electrons_per_atom": 2.2, "centre_eV": -2.33, "lower_mark_eV": -5.7, "upper_mark_eV": -0.3}, "Ga 4s": {"electrons_per_atom": 1.4, "centre_eV": -6.18, "lower_mark_eV": -7.9, "upper_mark_eV": -1.6}, "Ga 4p": {"electrons_per_atom": 2.1, "centre_eV": -2.68, "lower_mark_eV": -6.8, "upper_mark_eV": -0.3}}, "states_at_the_fermi_level_per_eV_per_atom": 0.55, "mean_states_per_eV_per_atom_in_ranges_from_the_fermi_level": {"−1.5 to 0 eV": 0.4, "−0.3 to 0 eV": 0.5, "0 to 0.3 eV": 0.56, "0 to 1.5 eV": 0.54}, "shares_at_the_fermi_level_percent": {"Ga 4p": 26, "In 5p": 24, "Ba 5d": 21, "Pd 4d": 16, "In 5s": 4, "Ga 4s": 2, "the rest": 8}, "states_at_the_fermi_level_per_eV_per_atom_of_its_element": {"Ba 5d": 0.56, "Pd 4d": 0.22, "In 5s": 0.097, "In 5p": 0.66, "Ga 4s": 0.043, "Ga 4p": 0.71}}, "structure": {"origin_choice": 2, "cell": {"a": 4.779, "c": 10.13}, "sites": [["Ba", "2c", 0.25, 0.25, 0.2477], ["Pd", "2a", 0.75, 0.25, 0], ["Pd", "2c", 0.25, 0.25, 0.5974], ["In", "2c", 0.25, 0.25, 0.8724], ["Ga", "2b", 0.75, 0.25, 0.5]], "relaxed_in": "r²SCAN", "starting_structure": "a calculated one from the Open Quantum Materials Database"}, "ground_state": {"method": "r²SCAN", "program": "our DFT code", "energy_above_hull_meV_per_atom": 75, "magnetic_order": "none"}, "notes_on_the_results": {"notes": ["Within 1.5 eV of the Fermi level the density of states, per eV and atom and averaged over about 0.1 eV, is highest (0.67) at +0.50 eV. Within 1.5 eV of the Fermi level it is lowest (0.26) at −1.00 eV."]}, "run_times": {"this_property": ["Our DFT code, r²SCAN single point with density of states, 2 runs (10 atoms, 256 k-points, 1,372-point k-mesh for the density of states): 17 to 33 s each on 16 vCPUs.", "Of these, the runs added for the analysis of the shells (methods run: r²SCAN) used 4.5 vCPU-minutes.", "Of these, the runs added for the analysis of the Fermi level (methods run: r²SCAN) used 8.8 vCPU-minutes.", "A calculation may also rest on runs that weren't added for it."]}}